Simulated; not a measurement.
{"formula": "MgZnO2", "space_group": "Pmc2_1", "property": "a dopant's or impurity's charge states, levels and formation energy", "of": {"defect": "Ge on Zn's site"}, "series": ["Guests on Zn's site in MgZnO2 (Pmc2_1)", "Ge on Zn's site in different crystals"], "results": {"r²SCAN": {"method": {"name": "r²SCAN supercell at one k-point, searched from several starting structures in PBEsol, corrected for its size, and set against HSE06's band edges, with the energies of the states that are stable or nearly so from a larger supercell of 160 atoms", "program": "VASP 6.6.1 for the supercells and the alignment of the band edges, and our DFT code for the host's permittivities, gap in HSE06 and competing phases, with our own scripts for the search, the relaxations and the size correction", "known_error": "As it's run here, against 16 measured levels of s and p elements on a site (12 in Si or Ge), this method was 0.09 eV off on average, or 7% of the gap (34% at worst), where guessing mid-gap is 31% off. That passed our mark. It gave no value for 2 more. The tests of the method as it's run here weren't blind: the calculation, and our rules for which values count, were refined after results on those cases had been seen, though nothing was fitted to them. Formation energies were checked only for 8 interstitial 3d metals in Si, and were 0.43 eV (16%) from measured ones on average, and mostly too low.", "formation_energies": "They are VASP's, all lowered by 0.21 eV, which is our DFT code's difference from it on single points at a charge of +2, each with its own elements. That is because VASP's PAW files here are lighter. At a charge of +1 the shifted energy still lies about 0.18 eV below our DFT code's."}, "values": {"host_band_gap_in_HSE06_eV": 3.87, "stable_charges": null, "transition_levels": [{"charges": "+2/+1", "above_valence_band_eV": null, "below_conduction_band_eV": null}, {"charges": "+1/0", "above_valence_band_eV": null, "below_conduction_band_eV": null}], "formation_energy_with_fermi_level_at_valence_band_top_eV": {"+2": -4.71, "+1": null, "0": 1.9}, "formation_energy_with_fermi_level_in_mid_gap_eV": null, "growth_for_these_energies": {"favours_the_defect": "most", "chemical_potentials_from_elements_at_0_K_eV": {"Ge": 0.0, "Zn": -0.22}, "in_equilibrium_with": ["the phases into which the crystal would decompose, in its place", "elemental Ge", "solid ZnO from the Materials Project", "solid Mg₃GeO₅ (structure from our own calculations)", "solid MgO from the Materials Project"]}, "unpaired_electrons": {"+2": 0, "+1": 1, "0": 0}}, "bader_charges": {"method": "Bader's partition of r²SCAN's density in our DFT code, on VASP's structures and spins, in units of e. They are usually much smaller than formal charges.", "by_the_cell's_charge": {"+2": {"guest": 2.44, "atom_that_it_replaces": 1.27, "nearest_neighbours": [{"element": "O", "count": 4, "mean_charge": -1.44, "in_the_perfect_crystal": -1.5}]}, "0": {"guest": 1.28, "atom_that_it_replaces": 1.27, "nearest_neighbours": [{"element": "O", "count": 3, "mean_charge": -1.48, "in_the_perfect_crystal": -1.5}]}}}, "second_code": {"method": "Our DFT code repeated the stable states in r²SCAN as single points on VASP's structures and spins, with its own PAW files and its own energies of the elements. It then searched each for a lower electronic state, with the spin free and the atoms held. The structures, the band edges, any change in a larger supercell and any hydrogen-like estimate are taken from the first calculation, so those aren't checked. For a localised carrier only the closed shell at its structure was repeated, since its energy is taken from that.", "search_by_charge": {"+2": "It found no state more than 0.05 eV lower.", "0": "It found no state more than 0.05 eV lower."}}}, "HSE06": {"method": {"name": "HSE06 supercell at one k-point, with the atoms relaxed from where r²SCAN left them after a search in PBEsol, and corrected for its size, with r²SCAN's changes of energy in a larger supercell of 160 atoms", "program": "Our DFT code, after the semilocal runs in VASP 6.6.1, with our own scripts for the search, the relaxations and the size correction", "known_error": "As it's run here, against 18 measured levels of s and p elements on a site (13 in Si or Ge), this method was 0.08 eV off on average, or 9% of the gap (36% at worst), and mostly too high, where guessing mid-gap is 32% off. That passed our mark. The tests of the method as it's run here weren't blind: the calculation, and our rules for which values count, were refined after results on those cases had been seen, though nothing was fitted to them."}, "values": {"host_band_gap_eV": 3.87, "stable_charges": null, "transition_levels": [{"charges": "+2/0", "above_valence_band_eV": null, "below_conduction_band_eV": null}]}}, "DD-RSH-CAM": {"method": {"name": "DD-RSH-CAM supercell at one k-point, with the atoms relaxed from where r²SCAN left them after a search in PBEsol, and corrected for its size, with r²SCAN's changes of energy in a larger supercell of 160 atoms", "program": "Our DFT code, after the semilocal runs in VASP 6.6.1, with our own scripts for the search, the relaxations and the size correction", "known_error": "As it's run here, against 16 measured levels of s and p elements on a site (13 in Si or Ge), this method was 0.10 eV off on average, or 10% of the gap (42% at worst), and mostly too high, where guessing mid-gap is 31% off. That passed our mark. It gave no value for 2 more. The tests of the method as it's run here weren't blind: the calculation, and our rules for which values count, were refined after results on those cases had been seen, though nothing was fitted to them."}, "values": {"host_band_gap_eV": 5.73, "stable_charges": [2, 0], "further_charges_may_be_stable": true, "transition_levels": [{"charges": "+2/0", "above_valence_band_eV": 4.97, "below_conduction_band_eV": 0.76}]}}}, "agreement": "This defect has settled charges or levels only in DD-RSH-CAM, so no other functional confirms them.", "explaining_quantities": {"about": "These are for the first supercell, and the charges that came out stable, except those whose energy is only an estimate. Each functional relaxes from the last one's structure, and stops once it's predicted to gain under 8 meV more (16 in r²SCAN, after its first step), so distances may be a few hundredths of an Å off its own minimum, or still the last one's. One k-point can split bonds that should be equal, by as much as 6% for a soft centre in a narrow gap, and so a splitting of that size doesn't show a real distortion. A guest's move off its site may be false too. Orbitals are Kohn–Sham ones at the supercell's one k-point, which misses the band edges, and count from that functional's own valence-band top with no correction for the cell's charge, so they aren't transition levels. The nearest atoms needn't all be bonded.", "host_band_edges_on_r²SCAN's_structure_with_the_mean_potentials_aligned": {"r²SCAN": {"valence_band_top_eV": 0.0, "conduction_band_bottom_eV": 2.66}, "HSE06": {"valence_band_top_eV": -0.92, "conduction_band_bottom_eV": 2.95}}, "host_static_permittivity_in_r²SCAN_principal_values": [6.5, 6.9, 7.7], "r²SCAN": {"moments_and_shares": "within VASP's atomic spheres", "nearest_atoms_of_the_replaced_atom_Å": {"O": [1.97, 1.98, 1.98, 1.99]}, "by_charge": {"+2": {"is_settled": false, "nearest_atoms_Å": {"O": [1.78, 1.78, 1.78, 1.79]}, "guest_off_its_site_Å": 0.01, "largest_move_of_a_host_atom_Å": 0.2, "the_cell's_moment_μB": 0, "highest_filled_orbital": {"eV": -0.16, "percent_on_the_guest": 0}, "lowest_empty_orbital": {"eV": 3.14, "percent_on_the_guest": 6}}, "+1": {"is_settled": false, "nearest_atoms_Å": {"O": [1.91, 1.91, 1.93, 1.93]}, "guest_off_its_site_Å": 0.02, "largest_move_of_a_host_atom_Å": 0.1, "percent_of_the_trapped_carrier_on_the_guest": 28}, "0": {"is_settled": false, "nearest_atoms_Å": {"O": [1.94, 1.95, 1.95, 2.77]}, "guest_off_its_site_Å": 0.06, "largest_move_of_a_host_atom_Å": 0.84, "the_cell's_moment_μB": 0, "highest_filled_orbital": {"eV": 1.47, "percent_on_the_guest": 25}, "lowest_empty_orbital": {"eV": 3.59, "percent_on_the_guest": 5}}}}, "HSE06": {"moments_and_shares": "Hirshfeld's and Voronoi's, in our DFT code", "nearest_atoms_of_the_replaced_atom_Å": {"O": [1.97, 1.98, 1.98, 1.99]}, "by_charge": {"+2": {"is_settled": false, "nearest_atoms_Å": {"O": [1.77, 1.77, 1.77, 1.78]}, "guest_off_its_site_Å": 0.01, "largest_move_of_a_host_atom_Å": 0.21, "the_cell's_moment_μB": 0, "highest_filled_orbital": {"eV": -0.16, "percent_on_the_guest": 0}, "lowest_empty_orbital": {"eV": 4.41, "percent_on_the_guest": 4}}, "0": {"is_settled": false, "nearest_atoms_Å": {"O": [1.92, 1.93, 1.93, 2.81]}, "guest_off_its_site_Å": 0.06, "largest_move_of_a_host_atom_Å": 0.87, "the_cell's_moment_μB": 0, "highest_filled_orbital": {"eV": 1.92, "percent_on_the_guest": 31}, "lowest_empty_orbital": {"eV": 4.8, "percent_on_the_guest": 3}}}}, "DD-RSH-CAM": {"moments_and_shares": "Hirshfeld's and Voronoi's, in our DFT code", "nearest_atoms_of_the_replaced_atom_Å": {"O": [1.98, 1.98, 1.98, 1.99]}, "by_charge": {"+2": {"nearest_atoms_Å": {"O": [1.76, 1.76, 1.76, 1.77]}, "guest_off_its_site_Å": 0.01, "largest_move_of_a_host_atom_Å": 0.23, "the_cell's_moment_μB": 0, "highest_filled_orbital": {"eV": -0.2, "percent_on_the_guest": 0}, "lowest_empty_orbital": {"eV": 6.31, "percent_on_the_guest": 3}}, "0": {"nearest_atoms_Å": {"O": [1.89, 1.9, 1.9, 2.89]}, "guest_off_its_site_Å": 0.03, "largest_move_of_a_host_atom_Å": 0.91, "the_cell's_moment_μB": 0, "highest_filled_orbital": {"eV": 2.52, "percent_on_the_guest": 38}, "lowest_empty_orbital": {"eV": 6.68, "percent_on_the_guest": 3}}}}}, "structure": {"host": {"relaxed_in": "r²SCAN", "relaxed_by": "our DFT code", "cell": {"a": 3.265, "b": 5.614, "c": 5.153}, "sites": [["Mg", "2a", 0, 0.1706, 0], ["Zn", "2b", 0.5, 0.333, 0.5002], ["O", "2a", 0, 0.1638, 0.6163], ["O", "2b", 0.5, 0.3324, 0.1146]], "starting_structure": "an ordered model of a disordered alloy, made by putting other elements into a structure from the Materials Project or the Crystallography Open Database and relaxing it with the learned potential PET-OMat"}, "defect_in_r²SCAN": {"supercell_vectors_Å": [[-6.529, 5.614, 5.153], [-6.529, 5.614, -5.153], [-6.529, -5.614, 5.153]], "the_16_nearest_atoms_from_the_guest_by_charge_Å": {"+2, not settled": [["O", 0.01, 1.7, 0.52], ["O", -1.46, -0.85, 0.56], ["O", 1.46, -0.85, 0.56], ["O", 0.0, -0.01, -1.79], ["O", 0.0, 0.01, 3.13], ["Mg", -1.66, -0.92, -2.6], ["Mg", 1.67, -0.92, -2.6], ["Mg", -1.64, -0.9, 2.63], ["Mg", 1.64, -0.9, 2.63], ["Mg", -1.66, 2.81, 0.0], ["Mg", 1.67, 2.82, 0.0], ["Zn", 0.0, 1.98, -2.61], ["Zn", 0.0, 1.9, 2.67], ["Mg", -1.62, -2.85, -0.01], ["Mg", 1.63, -2.85, -0.01], ["Zn", -3.35, 0.06, -0.02]], "+1, not settled": [["O", 0.0, 0.0, -1.91], ["O", 0.0, 1.84, 0.53], ["O", -1.6, -0.92, 0.57], ["O", 1.6, -0.92, 0.57], ["O", 0.0, 0.0, 3.12], ["Mg", 1.64, -0.91, 2.6], ["Mg", -1.65, -0.91, 2.6], ["Mg", 1.66, -0.92, -2.61], ["Mg", -1.66, -0.92, -2.61], ["Zn", 0.0, 1.89, 2.62], ["Zn", 0.0, 1.94, -2.62], ["Mg", 1.66, 2.82, -0.03], ["Mg", -1.66, 2.82, -0.03], ["Mg", 1.64, -2.85, -0.03], ["Mg", -1.64, -2.85, -0.03], ["Zn", -3.32, 0.04, -0.04]], "0, not settled": [["O", 0.0, 1.79, 0.74], ["O", -1.54, -0.88, 0.82], ["O", 1.54, -0.88, 0.82], ["O", 0.0, 0.04, -2.77], ["Mg", -1.62, -2.76, 0.09], ["Mg", 1.62, -2.76, 0.09], ["Zn", 3.21, 0.01, 0.07], ["Zn", -3.21, 0.01, 0.07], ["Mg", 1.61, 2.81, 0.09], ["Mg", -1.62, 2.81, 0.09], ["Zn", 0.0, 1.95, -2.63], ["Mg", -1.66, -0.91, -2.68], ["Mg", 1.66, -0.91, -2.68], ["Zn", 0.0, 1.88, 2.78], ["O", 0.0, 0.03, 3.37], ["Mg", 1.63, -0.88, 2.82]]}}}, "notes": {"on all the methods": ["Charges from +2 to 0 were calculated, in a supercell of 64 atoms whose images lie 10.0 Å apart. There, at one mean-value k-point, away from Γ, VASP relaxed 32 defect structures with PBEsol, and then, with r²SCAN, the best at each charge that the defect held. A relaxation stops, often at its first step in the second functional, once it is predicted to gain under 4 meV more in the first or 8 meV in the second (16 after its first step), and that gain is counted. One that runs out of steps may have up to 50 meV left. The size correction (after Kumagai and Oba) uses a static permittivity of 6.5 to 7.7 by axis. Of the structures in PBEsol, 16 began from random distortions, at charges of +2 and 0. Where PBEsol left other forms near the best there, the lowest few were relaxed in r²SCAN too. Last, three in PBEsol began from the best structure of a nearby charge. That stage found no clearly lower state that is counted.", "No run was made at a negative charge, since the search stops where PBEsol shows no level of the defect's own for more electrons, so such a state isn't ruled out.", "Only the nearest neighbours are listed, so longer bonds may be left out.", "Every value leaves out spin–orbit coupling, which in r²SCAN hardly changes the host's gap.", "The host was relaxed with its symmetry kept. On a coarser k-mesh that both codes took, VASP's gap with the supercell's PAW files differs from our DFT code's in HSE06 by −0.040 eV (−1.0%), and in DD-RSH-CAM by −0.059 eV (−1.0%). The conduction-band bottom is set by our DFT code's gap, so depths below it from VASP's cells would change by as much against VASP's own.", "DD-RSH-CAM's share of exact exchange comes from the electronic permittivity in r²SCAN, and wasn't made self-consistent. Fitted to the screening in the random-phase approximation on r²SCAN's bands, its inverse range is 1.39 Å⁻¹.", "The search can still miss a lower structure. In 91 settled defects of a random sample, twelve further random starting structures at each charge that they held lowered the least energy at some Fermi level by over 0.1 eV in 11, in r²SCAN's first supercell. The median of those falls was 0.4 eV (17% of the gap), and the largest 1.9 eV. Counting unstable charges too, 27 of 424 states fell by over 0.1 eV. This record's values include no such further random structures.", "To scale any error here, 0.1 eV is 2.6% of this crystal's gap in HSE06. The tests and other runs of ours that the methods' notes cite mostly used earlier builds of the programs."], "on r²SCAN": ["Aligned by the mean electrostatic potential, HSE06's valence-band top lies 0.92 eV below r²SCAN's, and its conduction-band bottom 0.29 eV above r²SCAN's, whose gap is 2.66 eV with the supercell's settings. Unless it is said below, a deep level stays put while those edges move, so its depth changes by that edge's shift.", "With r²SCAN, VASP also relaxed the states that are stable or nearly so in a larger supercell, of 160 atoms whose images lie 13.1 Å apart, and corrected them likewise. That changed their energies by −0.05 eV at +2, −0.03 eV at +1 with the electron trapped and +0.10 eV at 0. The results include those changes, while the structures and the relaxation that follows a capture are the first cell's. Any other charge takes the change of the nearest one that was repeated without a trapped carrier. Counting from the valence-band top, the first cell alone gave (+2/+1) at 2.85 eV; (+1/0) unsettled at 3.62 eV. Not all of that is settled.", "The charges' crossing (+2/0) lies 3.31 eV above the valence-band top.", "At a charge of +2, it has 4 O at 1.78 Å, where Zn had 4 O at 1.98 Å. At a charge of 0, it has 3 O at 1.95 Å, where Zn had 4 O at 1.98 Å (of which 1 O is now 2.77 Å away), and one O atom has moved 0.8 Å away from the defect's site. At a charge of +1 the defect has the localised electron. 28% of its orbital is on one Ge, with 49% in all on four O nearby. The Ge's 4 bonds to O, of 1.78 Å, lengthen by between 0.12 and 0.15 Å.", "These energies put the crystal 51 meV per atom above its competing phases of other formulas, so it is taken as level with them, which narrows the chemical potentials' range or fixes them.", "The following capture's numbers are only for information, and aren't settled, since the energy of one of its two charges isn't. At a charge of +1 the defect can capture a hole from the valence-band top, which frees 2.87 eV. The atoms then move, by 1.3 amu^½ Å in mass-weighted distance, and give 1.16 eV to phonons, so the emission peaks at 1.71 eV. Of that relaxation, 0.30 eV is the correction for the cell's size, mostly for the ions' polarisation beyond it. The motion and its forces are only those within the cell. By the forces that set off that motion, the phonons' mean energy is 71 meV, and so the Huang–Rhys factor is 16. That makes the band 0.68 eV wide at half its height in the cold, and 0.72 eV at 300 K. The two states' parabolas cross 0.64 eV up, which is the classical barrier to capture without light. Any error in HSE06's gap passes into these energies.", "At a charge of +1 the electron is loosely trapped. In our tests such ones came out up to 1.1 eV deeper than in HSE06, so that charge's energy and levels aren't settled. That charge may be the lowest in mid-gap, so the energy there isn't settled.", "These numbers aren't settled, and are only for information. The charges that came out stable are +2, +1 and 0. With the Fermi level at the valence-band top, the formation energy came out at −1.84 eV at a charge of +1. A localised carrier's energy is from an orbital of the distorted cell without it, and moves with its band edge from r²SCAN to HSE06. Counted from the valence-band top, the runs put the level (+2/+1) at 2.87 eV and the level (+1/0) at 3.74 eV. In mid-gap the formation energy came out at −0.84 eV.", "O₂ is taken as no richer than at 1000 K and 1 bar, and all else is at 0 K. With the Fermi level less than 2.35 eV above the valence-band top its energy is below zero, so it would form until it had pushed the Fermi level back. No growth is in equilibrium with so unstable a crystal. ", "HSE06 often makes so wide a gap too narrow, by a few tenths of an eV or, in the widest, by over 2 eV, so levels may lie further from one edge or both than is given, and one just inside the true gap may be missed. The edges' error also passes into the formation energies of charged states, and of those with a shallow or localised carrier.", "The chemical potentials rest on energies at 0 K in r²SCAN, by our DFT code, of the elements, the host and any competing phases, each relaxed within its symmetry and searched for lower magnetic states in small cells. Those phases were picked from lists of known and predicted crystals by earlier calculations and learned potentials' estimates, so one may have been missed. Unmeasured cells that seem to be only the host with a little of the guest weren't counted.", "The potentials depend on a compound of which our lists have no measured structure. If it isn't really so stable, the defect would usually cost less."], "on HSE06": ["Our DFT code then relaxed the perfect cell and four of the defect's structures in HSE06, on the same lattice. The perfect cell's atoms moved by up to 0.01 Å, which gained 0.01 eV, and the defect's structures were given the same moves beforehand. The valence-band top and the gap of 3.87 eV are HSE06's by our DFT code for the crystal's own cell, whose atoms were relaxed likewise, but on a k-mesh and with its symmetry kept. That hardly changed the gap.", "At each structure's end our DFT code searched for a lower electronic state, with the net spin free. The atoms were held in that search, so it can miss a state that is lower only once they have moved. For the states that count it found none more than 0.03 eV lower.", "With r²SCAN, VASP also relaxed the states that are stable or nearly so in a larger supercell, of 160 atoms whose images lie 13.1 Å apart, and corrected them likewise. That changed their energies by −0.05 eV at +2, −0.03 eV at +1 and +0.10 eV at 0. HSE06 wasn't run in that cell, and its energies at those charges are given the same changes. Any other charge takes the change of the nearest one that was repeated without a trapped carrier. Where its own electron is spread and not trapped, that state takes the change of the one without it.", "As the Fermi level rises through the gap, the defect's charge seems to go from +2 to 0. (+2/0) isn't settled: at a charge of +1, the study in r²SCAN, with self-interaction taken out, traps its electron, and the hybrid binds it less than that study does, and by under 0.6 eV if at all, starting from a structure from that study. Whatever that state's energy, the charges +2 and 0 cross 3.49 eV above the valence-band top and 0.37 eV below the conduction-band bottom. The charge of 0 may not be stable at all, since the state at a charge of +1 may lie lower. No negative state was found to be stable in the gap.", "Counting from the valence-band top, the study from r²SCAN's energies, in the same gap, has (+2/+1) at 2.87 eV; (+1/0) unsettled at 3.74 eV. That study's energy at a charge of +1 isn't plain r²SCAN's, whose self-interaction tends to spread a carrier. The trapped electron's energy is taken from its orbital, as calculated in the same structure without that carrier. Not all of that study's levels are settled.", "At a charge of +2, it has 4 O at 1.77 Å, where Zn had 4 O at 1.98 Å. At a charge of 0, it has 3 O at 1.93 Å, where Zn had 4 O at 1.98 Å (of which 1 O is now 2.81 Å away), and one O atom has moved 0.9 Å away from the defect's site.", "The defect's own relaxation in HSE06 gained 0.01 eV at +2 and 0.02 eV at 0. With self-interaction taken out, the study in r²SCAN traps an electron 0.99 eV from the conduction-band bottom, at a charge of +1. Methods can differ by half an eV or more on such a carrier, even on one structure.", "These further numbers aren't settled. A state at a charge of +1 isn't counted, since a carrier is bound less than in r²SCAN with its self-interaction taken out. If it is counted, then by HSE06's own states, at +2, +1 and 0, the metastable (+2/+1) lies 0.31 eV below the conduction-band bottom. The energy of so spread an electron depends on the cell. At its one k-point, the perfect crystal's lowest empty level lies 0.88 eV above the conduction-band bottom, and the electron gains up to 0.17 eV by exchange with itself.", "HSE06 often makes so wide a gap too narrow, by a few tenths of an eV or, in the widest, by over 2 eV, so levels may lie further from one edge or both than is given, and one just inside the true gap may be missed."], "on DD-RSH-CAM": ["Our DFT code then relaxed the perfect cell and four of the defect's structures in DD-RSH-CAM, on the same lattice. The perfect cell's atoms moved by up to 0.01 Å, which gained 0.01 eV, and the defect's structures were given the same moves beforehand. The valence-band top and the gap of 5.73 eV are DD-RSH-CAM's by our DFT code for the crystal's own cell, whose atoms were relaxed likewise, but on a k-mesh and with its symmetry kept. That widened the gap by 0.01 eV. DD-RSH-CAM's share of exact exchange falls from 100% at short range to 30% at long range, which is the inverse of the crystal's electronic permittivity, and is half way between at 0.3 Å.", "At each structure's end our DFT code searched for a lower electronic state, with the net spin free. The atoms were held in that search, so it can miss a state that is lower only once they have moved. For the states that count it found none more than 0.03 eV lower.", "With r²SCAN, VASP also relaxed the states that are stable or nearly so in a larger supercell, of 160 atoms whose images lie 13.1 Å apart, and corrected them likewise. That changed their energies by −0.05 eV at +2, −0.03 eV at +1 and +0.10 eV at 0. DD-RSH-CAM wasn't run in that cell, and its energies at those charges are given the same changes. Any other charge takes the change of the nearest one that was repeated without a trapped carrier. Where its own electron is spread and not trapped, that state takes the change of the one without it.", "As the Fermi level rises through the gap, the defect's charge goes from +2 to 0. (+2/0) lies 4.97 eV above the valence-band top and 0.76 eV below the conduction-band bottom. It takes more than one electron at once, but there the charge +1 lies 0.07 eV higher, so near that a negative U isn't shown. No negative state was found to be stable in the gap.", "Counting from the valence-band top, the study from r²SCAN's energies, in HSE06's gap of 3.9 eV, has (+2/+1) at 2.87 eV; (+1/0) unsettled at 3.74 eV. That puts (+2/+1) 0.99 eV below HSE06's conduction-band bottom. That study's energy at a charge of +1 isn't plain r²SCAN's, whose self-interaction tends to spread a carrier. The trapped electron's energy is taken from its orbital, as calculated in the same structure without that carrier. Not all of that study's levels are settled.", "At a charge of +2, it has 4 O at 1.76 Å, where Zn had 4 O at 1.98 Å. At a charge of 0, it has 3 O at 1.90 Å, where Zn had 4 O at 1.98 Å (of which 1 O is now 2.89 Å away), and one O atom has moved 0.9 Å away from the defect's site.", "The defect's own relaxation in DD-RSH-CAM gained 0.05 eV at +2, 0.19 eV at +1 and 0.07 eV at 0. With self-interaction taken out, the study in r²SCAN traps an electron 0.99 eV from the conduction-band bottom, at a charge of +1. Methods can differ by half an eV or more on such a carrier, even on one structure.", "The following capture's numbers are only for information, and aren't settled, since one of its two states isn't counted as stable. At a charge of 0 the defect can capture a hole from the valence-band top, which frees 4.91 eV. Its luminescence isn't settled, since a carrier has a wide orbital, which in so small a cell gains too much by exchange with itself, so these numbers are only for information. The atoms then move, by 6.0 amu^½ Å in mass-weighted distance, and give 2.10 eV to phonons, so the emission peaks at 2.81 eV. Of that relaxation, 0.34 eV is the correction for the cell's size, mostly for the ions' polarisation beyond it. The motion and its forces are only those within the cell. By the forces that set off that motion, the phonons' mean energy is 44 meV, and so the Huang–Rhys factor is 48. That makes the band 0.71 eV wide at half its height in the cold, and 0.86 eV at 300 K. The two states' parabolas cross 0.94 eV up, which is the classical barrier to capture without light. Any error in DD-RSH-CAM's gap passes into these energies. This capture is at the level (+1/0), 4.91 eV above the valence-band top and 0.83 eV below the conduction-band bottom. That isn't among the levels above, since the state at a charge of +1 misses being stable by 0.07 eV where it comes nearest. In that state, with one unpaired electron, it has 4 O at 1.78 Å, where Zn had 4 O at 1.98 Å.", "In our tests on oxides of Zn, Cd or main-group metals, DD-RSH-CAM's gap was usually wider than the measured one, in nine of them by 0.7 eV on average. So this gap may be too wide, and levels may lie nearer one edge or both than is given."]}, "run_times": ["HSE06 single point, with a search for lower states, in our DFT code (64 atoms): 159 s on 8 vCPUs (AMD EPYC).", "HSE06 relaxation, with a search for lower states, in our DFT code, 5 runs (64 atoms): 133 to 2,107 s each on 8 vCPUs (AMD EPYC, Intel Xeon).", "HSE06 band edges of the host in our DFT code (8 atoms): 12 s on 16 vCPUs (AMD EPYC).", "HSE06 relaxation of the host's own cell in our DFT code (8 atoms): 16 s on 8 vCPUs (AMD EPYC).", "HSE06 band edges of the host in our DFT code (8 atoms): 24 s on 8 vCPUs (AMD EPYC).", "DD-RSH-CAM single point, with a search for lower states, in our DFT code, 2 runs (64 atoms): 240 to 320 s each on 8 vCPUs (AMD EPYC).", "DD-RSH-CAM relaxation, with a search for lower states, in our DFT code, 5 runs (64 atoms): 191 to 2,291 s each on 8 vCPUs (AMD EPYC, Intel Xeon).", "DD-RSH-CAM band edges of the host in our DFT code (8 atoms): 14 s on 16 vCPUs (AMD EPYC).", "DD-RSH-CAM relaxation of the host's own cell in our DFT code (8 atoms): 81 s on 8 vCPUs (Intel Xeon).", "DD-RSH-CAM band edges of the host in our DFT code (8 atoms): 54 s on 8 vCPUs (Intel Xeon).", "HSE06 single point of a reference in our DFT code, 2 runs (2 atoms): 20 to 28 s each on 8 vCPUs (AMD EPYC).", "r²SCAN single point, with a search for lower states, in our DFT code, 4 runs (64 atoms): 29 to 141 s each on 8 vCPUs (AMD EPYC, Intel Xeon).", "r²SCAN single point of a reference in our DFT code, 2 runs (2 atoms): 4 to 6 s each on 8 vCPUs (AMD EPYC)."]}